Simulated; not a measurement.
{"formula": "AlTaO4", "space_group": "C2/m", "property": "core-level binding energy in X-ray photoemission", "of": {"line": "Al 2p3/2"}, "method": {"name": "HSE06 without the valence electrons' spin–orbit coupling, with a core electron taken out of one atom in a supercell of 72 atoms, and the valence electrons relaxed (ΔSCF)", "program": "dft", "known_error": "In our tests without moments, this calculation in HSE06 missed 25 measured lines of B to Ti by 0.45 eV on average, mostly on the low side."}, "notes": ["The hole leaves the supercell charged. The DFT code adds 0.59 eV for its periodic images, with the electrons' permittivity of 3.4 to 3.8 that it gives in r²SCAN.", "Counted from the valence band's top, an energy tells as much of that top as of the atom's charge, and a spectrum that is counted from the Fermi level would lie higher.", "The energies are the calculation's own, with no measured line to set their scale. In the supercell, the DFT code's search for a lower state of the electrons was off. Satellites, vibrations and surfaces are left out.", "The remaining notes are on the crystal's structure and ground state.", "A real form can lie above another if it is made at high pressure or temperature. DFT can also misrank two forms, as r²SCAN puts rutile above anatase, and hcp Co above bcc.", "In a wide-gap oxide of Ti, V, Nb, Ta, Mo or W, the gap in r²SCAN is typically 0 to 15% below the measured edge of absorption, by our tests."], "structure": {"cell": {"a": 12.13, "b": 3.778, "c": 6.457, "beta": 107.69}, "sites": [["Al", "4i", 0.201, 0, 0.3208], ["Ta", "4i", 0.1057, 0, 0.7335], ["O", "4i", 0.0576, 0, 0.3646], ["O", "4i", 0.1414, 0, 0.0261], ["O", "4i", 0.2623, 0, 0.642], ["O", "4i", 0.3585, 0, 0.2975]], "relaxed_in": "r²SCAN", "starting_structure": "a measured one from the Crystallography Open Database"}, "values": {"binding_energy_from_the_valence_band_top_eV": 70.7, "counted_from": "the valence band's top"}, "ground_state": {"method": "r²SCAN", "program": "dft", "energy_above_hull_meV_per_atom": 7, "magnetic_order": "none"}, "notes_on_the_results": {"notes": ["The same calculation in plain r²SCAN gives 73.04 eV. Part of that difference is the core's own, and alike in all of the element's crystals.", "The remaining notes are on the crystal's structure and ground state.", "The crystal lies 7 meV per atom above another structure of this formula, a measured one (COD 9004254) in space group Pbcn."]}, "run_times": {"this_property": ["HSE06 single point (12 atoms, 60 k-points): 86 s on 16 vCPUs (Intel Xeon).", "r²SCAN DFPT permittivity and Born charges with their ground state (12 atoms, 72 k-points, 288-point k-mesh for the field's response in a reduced basis): 2.4 min on 16 vCPUs (Intel Xeon).", "pydefect, image-charge correction: 2 s on 4 vCPUs (Intel Xeon).", "HSE06 ΔSCF core-level binding energy from a ground state and a spin-polarised core-hole run (72 atoms, 9 k-points): 45 min on 16 vCPUs (Intel Xeon).", "r²SCAN single point (12 atoms, 54 k-points): 14 s on 4 vCPUs (Intel Xeon).", "r²SCAN ΔSCF core-level binding energy from a ground state and a spin-polarised core-hole run (72 atoms, 9 k-points): 41 s on 16 vCPUs (AMD EPYC).", "Together these used 13 vCPU-hours."]}}